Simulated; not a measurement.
{"formula": "LaRh2Ga5", "space_group": "Immm", "property": "relaxed structure and formation energy", "method": {"name": "r²SCAN", "program": "dft", "known_error": "On alloys and other crystals with few anions or none in our tests, it missed measured formation enthalpies by 0.05 eV per atom and volumes by 1.5% on average. Its competing phases and elements may have used any of our builds. Put on one zero, their energies agreed within 0.13 meV per atom in nine of ten, but about one magnetic run in fifty ended in another state."}, "notes": ["A learned potential took the relaxation's first steps, and DFT finished it. No distortion of lower symmetry was looked for, except any that an order of spins or orbitals brings, so the crystal may be unstable against one.", "The hull is built from a list of measured and predicted phases of these elements, in the same method. Most of those were relaxed by a learned potential and then loosely by DFT, which in a few left the potential's cell as it was.", "In our tests the cohesive energies of 22 transition metals missed by 0.4 eV per atom on average, and a compound carries its elements' errors in proportion.", "The states at the Fermi level are averaged over about 0.1 eV.", "A label such as Ga1 counts that element's sites, in the structure's order.", "The formation energy is relative to double hcp La, fcc Rh and α-Ga.", "Our list of phases has no other structure of this formula, so none was compared."], "values": {"formation_energy_eV_per_atom": -0.704, "energy_above_hull_meV_per_atom": 44, "cohesive_energy_eV_per_atom": 4.33, "band_gap_eV": 0.0, "states_at_fermi_level_per_eV_per_atom": 0.39, "unenhanced_sommerfeld_coefficient_mJ_per_K2_per_mol_of_atoms": 0.92, "density_g_per_cm3": 7.91, "volume_Å3_per_atom": 18.2, "magnetic_order": "none", "dimensions_of_bonding": 3, "is_polar": false, "nearest_neighbours_Å": {"Rh–Ga": 2.36, "La–Ga": 3.35}, "neighbours": {"La": "14 Ga (8 at 3.35, 2 at 3.52 and 4 at 3.77 Å) and 4 Rh at 3.38 Å", "Rh": "7 Ga (1 at 2.36, 2 at 2.45 and 4 at 2.60 Å) and 2 La at 3.38 Å", "Ga1": "2 Rh at 2.36 Å (180° apart), 8 Ga at 2.89 Å and 2 La at 3.52 Å [distorted cuboctahedron]", "Ga2": "3 Rh (1 at 2.45 and 2 at 2.60 Å), 6 Ga at 2.71 to 3.04 Å and 3 La (2 at 3.35 and 1 at 3.77 Å)"}, "lowest_mixture_of_other_formulas": [{"formula": "La2Rh3Ga9", "space_group": "Cmcm", "share_of_atoms": 0.875, "formation_energy_eV_per_atom": -0.75, "structure_is_by_analogy": true}, {"formula": "RhGa", "space_group": "Pm-3m", "share_of_atoms": 0.125, "formation_energy_eV_per_atom": -0.727, "structure_is_from": "the Materials Project"}], "energy_above_that_mixture_meV_per_atom": 44}, "structure": {"cell": {"a": 4.105, "b": 7.037, "c": 10.081}, "sites": [["La", "2a", 0, 0, 0], ["Rh", "4j", 0.5, 0, 0.2659], ["Ga", "2d", 0.5, 0, 0.5], ["Ga", "8l", 0, 0.1928, 0.3491]], "relaxed_in": "r²SCAN", "before_relaxation": {"source": "a calculated one from the Alexandria database", "space_group": "Immm", "cell": {"a": 4.116, "b": 7.133, "c": 10.134}, "sites": [["La", "2a", 0, 0, 0], ["Rh", "4j", 0.5, 0, 0.2642], ["Ga", "2d", 0.5, 0, 0.5], ["Ga", "8l", 0, 0.1945, 0.3513]]}}, "notes_on_the_results": {"notes": ["No lower state came from starting with parallel or opposed spins."]}, "run_times": {"relaxation_and_ground_state": ["The learned potential PET-MAD, first guess at the structure, which DFT may not use (8 atoms): 10 s on 4 vCPUs (AMD EPYC).", "r²SCAN single point, 7 runs (8 atoms): from 7 s (72 k-points, spin-polarised) to 23 s (288 k-points, spin-polarised, light settings) on 4 vCPUs (AMD EPYC), summing to 1.8 min.", "r²SCAN single point, 4 runs (16 atoms, 144 k-points, spin-polarised, light settings): 9 to 11 s each on 16 vCPUs (AMD EPYC), summing to 40 s.", "r²SCAN relaxation (8 atoms, 288 k-points, 6 steps): 9 s on 16 vCPUs (AMD EPYC).", "r²SCAN single point with band energies (8 atoms, 288 k-points, bands at 244 k-points): 10 s on 16 vCPUs (AMD EPYC).", "Together these used 23 vCPU-minutes."]}}